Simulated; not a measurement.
{"fragment": "SiI4", "formula": "SiI4", "face": "CsCl-type RuSi(110)", "about": "Part of a network of reactions for the thermal atomic layer deposition of RuSi on itself. The slab was cut from the crystal at rev-vdW-DF2's lattice (a = 2.931 Å), and is 6.3 Å thick, with its lowest 50% of atoms held and Ru and Si outermost. In rev-vdW-DF2 it had the lowest surface energy of 8 endings of 5 low-index faces that aren't polar, each in its smallest cell, at chemical potentials midway between those of the film's equilibria with its two neighbouring solids. In rev-vdW-DF2's tests of this slab with Cl, CO and an adatom, a finer k-mesh than the energies' moved an energy of adsorption by up to 0.03 eV (1.5%), a wider cell (where the site was the same) by 0.02 eV (1.1%), and more held layers by 0.04 eV (2.2%), where the percentages are of those energies' mean size. The film is taken to be this form of the crystal, though it may grow in another, or be amorphous.", "method": "Plane-wave PAW DFT. rev-vdW-DF2 made the structures and vibrations, from starts that learned potentials proposed, and r²SCAN+rVV10, optB88-vdW and RPBE are single points on those structures. optB88-vdW is close kin to rev-vdW-DF2, so their agreement shows little, and RPBE has no dispersion, so it binds large fragments too weakly. A star marks what is adsorbed. Each fragment is alone in its cell on a clean face, where a film that grows is crowded and rough. Energies are electronic, with no zero-point energy unless they say so. The slab is Ru32Si32, with its lowest 32 atoms held, in a cell of 0.97 nm² by 25 Å, with a dipole correction. Its k-mesh is 2×2 shifted for structures and 3×3 for energies, which are extrapolated from a Gaussian smearing of 0.2 eV. Each energy had a search for lower electronic states. rev-vdW-DF2's also tested for a magnet, and the other methods have spin only where it found one. Free molecules and solids were relaxed in rev-vdW-DF2 too, in cells and meshes of their own, and each method has one cutoff for them and the slab. Atoms count as bonded within 1.22 times the sum of their covalent radii plus 0.1 Å, and hollows of different stacking aren't told apart. Wavenumbers are with the slab held still, so by the reduced mass the stretch of a bond to one of its atoms is too low, by up to about half where that atom is much the lighter.", "search": "The learned potential PET-MAD relaxed 112 starts, which were made by bringing the free molecule down onto the face, so a form that lies behind a barrier isn't among them. It then tried 96 changes to the lowest. Another learned potential relaxed 144 more starts. DFT relaxed 5 of the proposed structures.", "known_errors": ["Against 9 binding energies of H, O and small molecules on Ru, Rh and Ir, derived from measurements, the mean absolute error was 0.33 eV (29% of the mean size) in rev-vdW-DF2, 0.49 (43%) in r²SCAN+rVV10, 0.33 (29%) in optB88-vdW and 0.29 (25%) in RPBE. In rev-vdW-DF2, all of them were too strong. RPBE's error is mostly that of NH₃ and two alkanes, which it binds too weakly or not at all. In rev-vdW-DF2, 7 differences between them of over 0.2 eV (0.61 on average) were 25% off, and 100% had the right sign. So rev-vdW-DF2 missed our pass mark (0.2 eV and 25%, with differences under 50% off and 85% right in sign). Trends between faces are barely tested. No measured case had a halogen, a precursor or a large ligand, or was on Mo or a compound.", "A random 75 early fragments were searched again, about three times as hard and from another seed. In rev-vdW-DF2 that found a state over 0.1 eV lower (3% of a mean formation energy) in 6 of them, by at most 0.8 eV. The larger ones among them had had about 50 to 65 starts on PET-MAD, where later ones have 112."], "first_starts_that_became_something_else_on_PET-MAD": {"SiI3* + I*": 70, "SiI2* + 2 I*": 19, "SiI* + 3 I*": 2}, "adsorption_energy_eV": {"reaction": "SiI4(g) → SiI4*", "rev-vdW-DF2": -1.34, "r²SCAN+rVV10": -1.4, "optB88-vdW": -1.36, "RPBE": 0.11, "range": "1.51 eV, 143% of their mean size (0.06 eV without RPBE)", "signs": "differ, but only by RPBE's"}, "formation_energy_eV": {"reaction": "4 HI(g) + SiH4(g) → SiI4* + 4 H2(g)", "rev-vdW-DF2": -4.01, "r²SCAN+rVV10": -4.15, "optB88-vdW": -4.1, "RPBE": -2.21, "range": "1.94 eV, 54% of their mean size (0.14 eV without RPBE)", "signs": "agree"}, "desorption": {"about": "Whole, by detailed balance with an ideal gas, assuming that every collision sticks with no barrier, on 15 sites a nm². It may react sooner. The adsorbate's atoms vibrate harmonically on a rigid slab, with imaginary modes and those under 50 cm⁻¹ raised to that, which understates the entropy of what is loosely bound.", "°C": [200, 300, 400], "rev-vdW-DF2_zero_point_change_on_adsorbing_eV": 0.01, "free_energy_of_adsorption_at_10_Pa_eV": {"rev-vdW-DF2": [-0.03, 0.23, 0.49], "r²SCAN+rVV10": [-0.08, 0.18, 0.43], "optB88-vdW": [-0.04, 0.22, 0.47]}, "log10_rate_constant_per_s": {"rev-vdW-DF2": [3.2, 5.5, 7.1], "r²SCAN+rVV10": [2.7, 5.1, 6.7], "optB88-vdW": [3.1, 5.4, 7.0], "range": [0.5, 0.4, 0.4]}, "unbound_at_this_structure_or_too_weakly_bound_for_a_rate_in": ["RPBE"]}, "in_rev-vdW-DF2": {"bonded": "I to 1 Ru (×2)", "bonds_to_the_slab_Å": {"I4–Ru(s)": [2.78], "I5–Ru(s)": [2.78]}, "own_bonds_Å": {"I1–Si2": 2.48, "Si2–I3": 2.48, "Si2–I4": 2.58, "Si2–I5": 2.58}, "bader_charge_e": -0.01, "bader_charges_e": {"I1": -0.38, "Si2": 1.16, "I3": -0.36, "I4": -0.21, "I5": -0.21}, "work_function_eV": {"clean": 5.14, "with_it": 4.55}, "d_band_centre_of_the_bonded_atoms_when_clean_eV": -1.33, "largest_move_of_a_slab_atom_Å": 0.1, "wavenumbers_cm-1": "13 15 19 28 31 42 61 64 64 93 102 102 298 331 371", "poses_and_their_eV_above_it_on_the_structures_mesh": [["I to 1 Ru (×2)", 0.0], ["I to 1 Ru (×2)", 0.09]], "structure_Å": "I1 0.00 0.00 6.26; Si2 0.51 -0.37 3.87; I3 2.52 -1.78 3.51; I4 0.90 1.88 2.67; I5 -1.48 -1.49 2.67; Ru(s) 0.69 1.32 -0.05; Ru(s) -1.03 -1.11 -0.05"}, "doubts": ["Some of these results are doubtful; see the notes after them."], "notes_on_the_results": {"doubts": ["It has a pose 0.67 eV lower in rev-vdW-DF2 that counts as broken, though its Si–I distance is only 3.16 Å, so its energy depends on where a bond is taken to end.", "In DFT 2 of its 5 starts didn't stay whole, and the lowest of those became SiI3* + I*, so this minimum may be a high and short-lived one, whose energy is no guide to how strongly the face binds it."]}, "run_times": ["a search for a fragment's poses with the learned potential PET-MAD (69 atoms): 951 s on 16 vCPUs (Intel Xeon).", "relaxations with a learned potential, and not DFT (69 atoms): 13 s on one shared H100.", "rev-vdW-DF2 relaxation of a slab, 6 runs (64 to 69 atoms): 22 to 326 s each on 16 vCPUs (AMD EPYC, Intel Xeon).", "rev-vdW-DF2 single point on a slab, with a search for lower electronic states, 3 runs (64 to 69 atoms): 13 to 265 s each on 16 vCPUs (AMD EPYC, Intel Xeon).", "r²SCAN+rVV10 single point on a slab, with a search for lower electronic states, 2 runs (64 to 69 atoms): 79 to 83 s each on 16 vCPUs (AMD EPYC).", "optB88-vdW single point on a slab, with a search for lower electronic states, 2 runs (64 to 69 atoms): 22 to 28 s each on 16 vCPUs (AMD EPYC).", "RPBE single point on a slab, with a search for lower electronic states, 2 runs (64 to 69 atoms): 19 to 123 s each on 16 vCPUs (AMD EPYC, Intel Xeon).", "rev-vdW-DF2 force constants of an adsorbate by finite differences in the DFT code (69 atoms): 460 s on 16 vCPUs (Intel Xeon)."]}